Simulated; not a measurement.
{"formula": "Y3BiO3", "space_group": "C2/m", "property": "point defect", "of": {"defect": "Cl on O's site", "site": ["O", "4i", 0.0623, 0, 0.1911]}, "method": {"name": "HSE06 supercell at one k-point, with the atoms held where r²SCAN left them after a search in PBEsol, and corrected for its size", "program": "VASP 6.6.1, with our DFT code for the band gap and the permittivities, and pydefect 0.10.1 for the correction"}, "notes": ["VASP then ran HSE06 on three of the defect's structures and on the perfect cell, with the atoms held. Those are the states that were stable in r²SCAN or might become so, and the hybrid hasn't tested any other charge. The valence-band top is the perfect cell's highest level, moved by r²SCAN's step from its k-point to the true top, and the gap of 0.7 eV is HSE06's by our DFT code. These values leave out spin–orbit coupling, which hardly changes the ground state's gap.", "Only the nearest neighbours are listed, so longer bonds may be left out."], "caution": "Some of these results are doubtful; see the notes after them.", "values": {"host_band_gap_eV": 0.71, "stable_charges": [1, 0, -1], "transition_levels": [{"charges": "+1/0", "above_valence_band_eV": 0.3, "below_conduction_band_eV": 0.41}, {"charges": "0/-1", "above_valence_band_eV": 0.37, "below_conduction_band_eV": 0.34}]}, "structure": {"cell": {"a": 13.114, "b": 3.897, "c": 11.737, "beta": 118.43}, "sites": [["Y", "4i", 0.1221, 0, 0.4403], ["Y", "4i", 0.1291, 0, 0.9038], ["Y", "4i", 0.3459, 0, 0.795], ["Bi", "4i", 0.3815, 0, 0.3197], ["O", "4i", 0.0623, 0, 0.1911], ["O", "4i", 0.3108, 0, 0.5922], ["O", "4i", 0.3374, 0, 0.9857]], "relaxed_in": "r²SCAN", "starting_structure": "a guess, made by putting other elements into another crystal's structure, and relaxing or resizing it with learned potentials"}, "ground_state": {"method": "r²SCAN", "program": "our DFT code", "energy_above_hull_meV_per_atom": 36, "magnetic_order": "none"}, "notes_on_the_results": {"notes": ["Charges from +1 to −1 were calculated, in a supercell of 70 atoms whose images lie 11.7 Å apart. There, at one mean-value k-point, away from Γ, VASP relaxed 14 defect structures with PBEsol, and then, with r²SCAN, the best at each charge that the defect held. A relaxation stops, often at its first step in the second functional, once it is predicted to gain under 4 meV more in the first or 8 meV in the second, and that gain is counted. One that runs out of steps may have up to 50 meV left. The size correction (after Kumagai and Oba) uses a static permittivity of 21 to 29 by axis. Of three sites it is on the one that is lowest at a charge of +1, by 0.22 and 0.70 eV in PBEsol. Its other charges were started only there, and on another site its levels may differ.", "As the Fermi level rises through the gap, the defect's charge goes from +1 to 0, then −1. (+1/0) lies 0.30 eV above the valence-band top and 0.41 eV below the conduction-band bottom. (0/−1) lies 0.37 eV above the valence-band top and 0.34 eV below the conduction-band bottom.", "Counting from the valence-band top, the study from r²SCAN's energies, in the same gap, has (+1/0) at 0.19 eV; (0/−1) at 0.32 eV.", "At a charge of +1, it has 4 Y at 2.62 to 3.00 Å and 2 O at 3.08 Å, where O had 4 Y at 2.21 to 2.64 Å (of which 1 Y is now 3.66 Å away), and lies 0.9 Å off the site. At a charge of 0, with one unpaired electron and 57% of the atoms' spin on two Y, it has 4 Y at 2.62 to 2.73 Å and 5 O at 2.90 to 3.14 Å, where O had 4 Y at 2.21 to 2.64 Å (of which 1 Y is now 4.11 Å away), and lies 1.4 Å off the site. At a charge of −1, it has 4 Y at 2.60 to 2.74 Å and 5 O at 2.77 to 3.09 Å, where O had 4 Y at 2.21 to 2.64 Å (of which 1 Y is now 4.29 Å away), and lies 1.6 Å off the site.", "Not every starting structure settled in the search for a distortion that traps a hole at a charge of −1, so a lower state at a charge of 0 may have been missed.", "The charge 0 is stable by only 0.04 eV, which is within this method's error, so it may not be stable at all.", "The remaining notes are on the crystal's structure and ground state.", "In r²SCAN, a gap as narrow as this crystal's is often half the real one, or less."], "on_the_method": {"known_error": "Twenty donors' levels were 0.13 eV from measured ones on average, but the eight deeper than 0.1 eV were 0.3 off and the worst 1.2."}}, "run_times": {"this_property": ["Our DFT code, r²SCAN single point (14 atoms, 36 k-points): 9 s on 4 vCPUs (AMD EPYC).", "Our DFT code, HSE06 single point with band energies, 2 runs (14 atoms, 81 k-points): 3.1 min (bands at 3 k-points) and 4.1 min (bands at 1 k-point) on 16 vCPUs (AMD EPYC).", "Our DFT code, r²SCAN single point with band energies (14 atoms, 100 k-points, bands at 4 k-points): 19 s on 4 vCPUs (AMD EPYC).", "Our DFT code, r²SCAN DFPT Γ-point phonons, permittivity and Born charges with their ground state (14 atoms, 108 k-points, 192-point k-mesh for the density and further k-points of its own for the field's response): 4.4 min on 16 vCPUs (AMD EPYC).", "pydefect, finite-size charge corrections, 15 runs: 2 to 3 s each on 4 vCPUs, summing to 36 s.", "Its runs, timed or not, include those on the perfect crystal, and the semilocal search for the defect's structures."]}}